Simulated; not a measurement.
{"material": "amorphous SiO₂/largely crystalline HfO₂ with an oxide layer of 75% Tb and 25% Sc", "family": "dipole layers between amorphous silica and largely crystalline hafnia", "design": {"dopant": "Sc", "codopant": "Tb", "share": 75}, "added_cations_1e14_per_cm2": {"Sc": 1.81, "Tb": 5.44}, "method": "Learned potentials made this structure. NEP89 quenched the two films, and PET-MAD relaxed them, and then, with every mass set to 25 u, melted the middle of the stack at 5000 K, held it at 3200 K for 4.5 ps, cooled it to 1400 K in 9 ps and then to 100 K, and relaxed it. r²SCAN in our DFT code at 500 eV (PAW, Γ point, dipole correction) then relaxed it for up to 12 steps, towards 0.12 eV/Å. Atoms tagged 0 stayed where the potentials put them, and those tagged 2 moved as one body. The undoped stacks' and crystalline oxides' values were calculated beforehand in our DFT code, with the same PAW files. A threshold shift is the vacuum step of a blank, which is the same stack with a layer of HfO₂, less this stack's. The learned potential is poor for open 4f shells, so it melted Y in place of Tb, and only the DFT relaxation tells the two apart. There Tb is trivalent, with its 4f electrons held in the core, so their levels are left out of the gap.", "check_against_measurements": "This method missed its check: for six elements, differences between mean shifts were 0.32 V off, where 0.25 was allowed and predicting no change gives 0.44. That supports a large change's direction, and not its size. The other quantities are unchecked. Measured with Sc alone, in other stacks: −0.05 V for a whole film of its oxide, with fixed charge taken out (Adachi et al., ECS Transactions 11(4), 157, 2007). No measured shift was compared for Tb.", "limits": "There is no silicon channel, gate metal or fixed charge, and the layer was put at the interface by hand. The potentials have no explicit long-range electrostatics. PET-MAD's energies favour large dipoles more than r²SCAN's do, so it probably exaggerates differences between layers. The slab's free faces can set its gap. The melt's height is fixed by an assumed volume for each oxide, which the added thickness mostly repeats.", "note": "This is one small glass. Its step scatters from glass to glass by 0.6 to 1.2 V, depending on the layer, so only the mean of many is a prediction. A state's shares are as our DFT code divides it among the atoms, and another division would give other shares.", "caution": "Some of these results are doubtful; see the notes after them.", "zero_of_the_shifts": "The blank only adds HfO₂ to HfO₂, which should shift nothing, yet its vacuum step lies 0.26 ± 0.05 V from that of the stack with no layer, for an unknown cause. So the zero of these shifts is unsure by about that much, and those from the blank were mostly more negative than the measured ones. This layer's mean shift is negative from the blank and positive from the stack with no layer, so the calculation doesn't show which way it moves a threshold.", "threshold_shift_of_all_cells_V": {"mean": -0.254, "standard_error": 0.078, "cells": 127, "mean_from_the_stack_with_no_layer": 0.014}, "r2SCAN": {"vacuum_step_hafnia_less_silica_eV": -2.064, "slab_gap_eV": 3.959, "highest_filled_state_shares": {"O": 0.95, "Si": 0.03, "Hf": 0.0, "Tb": 0.02, "Sc": 0.0}, "lowest_empty_state_shares": {"O": 0.4, "Si": 0.0, "Hf": 0.6, "Tb": 0.0, "Sc": 0.0}, "threshold_shift_V": 0.52, "largest_force_left_eV_per_angstrom": 0.196, "dopants": {"Sc": {"effective_coordination_number": 4.65, "oxygen_bond_angstrom": 2.051, "share_of_its_oxygens_on_Si": 1.0, "share_of_its_oxygens_on_Hf": 0.0}, "Tb": {"effective_coordination_number": 4.78, "oxygen_bond_angstrom": 2.246, "share_of_its_oxygens_on_Si": 0.88, "share_of_its_oxygens_on_Hf": 0.2}}, "Si_O_Si_bridges": 36, "oxygens_on_one_Si": 24, "O_O_bonds": 0}, "structure_from_the_learned_potentials": {"cell_angstrom": [10.5, 10.5, 29.0], "elements": "O Si Si Si O O O Si O O O O O O O Si O O Si Si O O Si O O Si O O Si O Si O Si O Si O O O Si O O O O O Si Si O O O Si O O O O Si O O Si O O O O O Si O Si O Si Si Si O O O O O Hf O Hf O O Hf Hf Hf Hf Hf O O O Hf O O O O Hf O Hf O O O O O O O O O O O O O Hf O Hf Hf O Hf Hf O O O O Hf Hf O O O Hf O O Hf O Hf Hf Hf O O O Hf O O O O Hf O O O Tb O Tb O Tb O Tb Tb Sc O O Tb O O Sc O O O O", "tags": "11101010011010101100010010001110100001111110111101101010100001010011101011112111111121212122222122121222122212212221111121112221112222112212212111111111111111111111", "positions_angstrom": [[7.472, 8.729, 15.776], [8.301, 0.248, 12.534], [0.358, 6.859, 9.75], [6.634, 8.382, 7.405], [6.637, 2.25, 14.648], [3.826, 2.789, 8.72], [8.158, 1.716, 11.928], [9.465, 2.589, 8.172], [0.504, 2.255, 7.708], [8.305, 1.1, 16.466], [9.691, 7.387, 10.824], [0.215, 10.23, 7.666], [9.364, 9.712, 11.935], [9.564, 5.928, 5.985], [5.15, 1.767, 10.797], [0.152, 10.073, 6.03], [1.04, 1.712, 12.581], [4.808, 4.384, 10.766], [8.408, 1.641, 5.736], [4.251, 2.934, 7.18], [5.741, 6.997, 7.406], [4.158, 1.556, 13.834], [5.97, 5.375, 7.327], [7.142, 5.053, 6.264], [6.351, 6.44, 10.974], [5.689, 0.572, 5.998], [8.088, 7.968, 6.861], [10.138, 7.206, 8.295], [1.866, 1.318, 11.268], [0.747, 5.378, 10.157], [6.315, 4.908, 10.356], [8.391, 1.663, 7.37], [4.172, 2.904, 10.301], [6.766, 9.087, 8.847], [2.854, 0.858, 6.043], [1.548, 0.157, 5.371], [4.211, 0.313, 5.328], [2.866, 0.126, 11.497], [1.539, 7.249, 14.781], [4.601, 1.871, 16.404], [0.622, 6.291, 13.792], [4.152, 8.327, 11.611], [9.087, 3.175, 15.052], [4.683, 4.481, 6.88], [7.552, 7.264, 14.938], [2.558, 7.786, 11.418], [1.105, 0.98, 9.879], [9.251, 2.506, 9.763], [3.076, 2.492, 6.118], [8.726, 3.058, 11.204], [8.335, 7.467, 13.572], [6.43, 4.784, 8.763], [1.61, 8.388, 12.545], [9.149, 4.119, 7.776], [4.529, 7.046, 15.514], [2.651, 0.53, 7.654], [1.752, 7.781, 9.995], [9.586, 7.378, 6.762], [9.504, 0.503, 5.337], [8.792, 3.213, 5.337], [6.974, 1.133, 5.147], [2.686, 2.821, 11.046], [6.045, 9.573, 6.492], [5.254, 1.482, 15.021], [5.433, 1.809, 7.034], [8.686, 4.574, 6.282], [5.67, 10.384, 15.032], [6.099, 9.472, 16.304], [8.174, 1.899, 15.044], [1.196, 0.878, 8.287], [4.875, 10.391, 19.894], [10.424, 8.464, 5.865], [8.402, 2.683, 20.176], [1.47, 3.864, 14.475], [1.3, 2.637, 20.208], [8.33, 6.497, 18.359], [10.092, 1.26, 22.038], [3.053, 3.835, 19.799], [4.881, 7.863, 20.165], [1.378, 6.506, 16.252], [4.724, 1.369, 18.378], [10.156, 4.014, 19.666], [10.043, 9.218, 19.734], [6.536, 9.215, 19.725], [6.592, 5.039, 23.426], [6.611, 2.422, 18.359], [4.843, 8.991, 23.791], [4.814, 2.617, 20.158], [4.843, 7.623, 22.32], [10.128, 2.611, 18.23], [3.087, 3.789, 21.841], [6.591, 6.507, 22.032], [10.095, 3.788, 21.844], [10.091, 5.038, 23.429], [3.089, 1.26, 22.035], [8.431, 1.453, 18.487], [4.838, 3.742, 23.791], [1.344, 8.988, 23.792], [8.427, 5.142, 19.889], [10.09, 6.508, 22.036], [10.032, 0.058, 18.158], [1.343, 3.741, 23.803], [1.34, 0.931, 23.853], [8.341, 0.934, 23.852], [3.221, 7.26, 14.555], [8.338, 6.186, 23.85], [6.598, 3.787, 21.843], [4.842, 0.932, 23.845], [4.646, 5.103, 19.655], [4.842, 2.373, 22.32], [6.599, 9.036, 21.837], [1.363, 1.233, 18.309], [1.341, 7.623, 22.318], [1.34, 6.184, 23.85], [8.342, 7.625, 22.318], [1.182, 6.748, 18.279], [3.061, 7.594, 18.36], [10.061, 5.335, 17.926], [10.018, 7.97, 18.046], [1.191, 7.852, 20.116], [10.091, 10.285, 23.424], [3.096, 9.212, 19.68], [2.975, 2.607, 18.244], [4.892, 8.366, 16.408], [3.093, 6.508, 22.036], [6.594, 10.288, 23.422], [10.094, 9.037, 21.836], [1.333, 10.356, 19.866], [6.609, 3.956, 19.691], [8.397, 7.848, 20.137], [1.341, 2.376, 22.327], [8.343, 2.377, 22.325], [3.09, 10.284, 23.422], [8.346, 3.742, 23.802], [8.183, 10.418, 19.793], [2.942, 6.198, 11.869], [3.09, 5.037, 23.427], [6.595, 1.259, 22.033], [5.865, 6.894, 14.477], [4.843, 6.185, 23.853], [8.345, 8.991, 23.794], [4.987, 6.619, 18.399], [3.091, 9.036, 21.836], [1.054, 0.927, 16.264], [6.651, 5.313, 18.184], [4.821, 0.182, 12.126], [0.647, 8.616, 14.9], [9.903, 9.956, 16.055], [8.69, 0.559, 14.132], [10.285, 4.861, 15.475], [1.527, 5.144, 19.488], [2.0, 1.878, 14.516], [7.689, 8.387, 10.666], [4.802, 6.61, 12.308], [6.677, 7.807, 18.261], [4.41, 5.886, 16.584], [1.245, 4.471, 12.12], [8.276, 6.305, 16.025], [6.92, 9.911, 12.189], [10.186, 8.029, 12.741], [3.104, 0.047, 18.117], [7.432, 4.019, 11.022], [9.759, 3.861, 12.087], [6.196, 10.296, 17.701]]}, "structure_after_r2SCAN": {"cell_angstrom": [10.5, 10.5, 29.0], "elements": "O Si Si Si O O O Si O O O O O O O Si O O Si Si O O Si O O Si O O Si O Si O Si O Si O O O Si O O O O O Si Si O O O Si O O O O Si O O Si O O O O O Si O Si O Si Si Si O O O O O Hf O Hf O O Hf Hf Hf Hf Hf O O O Hf O O O O Hf O Hf O O O O O O O O O O O O O Hf O Hf Hf O Hf Hf O O O O Hf Hf O O O Hf O O Hf O Hf Hf Hf O O O Hf O O O O Hf O O O Tb O Tb O Tb O Tb Tb Sc O O Tb O O Sc O O O O", "tags": "11101010011010101100010010001110100001111110111101101010100001010011101011112111111121212122222122121222122212212221111121112221112222112212212111111111111111111111", "positions_angstrom": [[7.046, 8.259, 15.634], [8.153, 0.013, 12.359], [0.301, 6.648, 9.687], [6.634, 8.382, 7.405], [6.167, 1.905, 14.583], [3.826, 2.789, 8.72], [8.12, 1.513, 11.834], [9.465, 2.589, 8.172], [0.504, 2.255, 7.708], [7.69, 0.531, 16.288], [9.632, 7.106, 10.776], [0.215, 10.23, 7.666], [9.257, 9.486, 11.84], [9.564, 5.928, 5.985], [5.126, 1.621, 10.772], [0.152, 10.073, 6.03], [0.972, 1.421, 12.519], [4.779, 4.265, 10.794], [8.408, 1.641, 5.736], [4.251, 2.934, 7.18], [5.741, 6.997, 7.406], [3.797, 1.186, 13.6], [5.97, 5.375, 7.327], [7.142, 5.053, 6.264], [6.317, 6.295, 10.957], [5.689, 0.572, 5.998], [8.088, 7.968, 6.861], [10.138, 7.206, 8.295], [1.823, 1.102, 11.212], [0.623, 5.122, 10.012], [6.294, 4.779, 10.344], [8.391, 1.663, 7.37], [4.152, 2.763, 10.3], [6.766, 9.087, 8.847], [2.854, 0.858, 6.043], [1.548, 0.157, 5.371], [4.211, 0.313, 5.328], [2.784, -0.142, 11.17], [1.148, 6.742, 14.674], [3.93, 1.235, 16.156], [0.436, 5.975, 13.406], [4.04, 8.058, 11.539], [8.672, 2.64, 14.99], [4.683, 4.481, 6.88], [7.162, 6.829, 14.76], [2.44, 7.586, 11.342], [0.974, 0.964, 9.853], [9.289, 2.551, 9.788], [3.076, 2.492, 6.118], [8.661, 2.92, 11.238], [8.128, 7.082, 13.519], [6.43, 4.784, 8.763], [1.453, 8.257, 12.384], [9.149, 4.119, 7.776], [4.134, 6.646, 15.276], [2.651, 0.53, 7.654], [1.702, 7.525, 9.896], [9.586, 7.378, 6.762], [9.504, 0.503, 5.337], [8.792, 3.213, 5.337], [6.974, 1.133, 5.147], [2.673, 2.613, 11.041], [6.045, 9.573, 6.492], [4.808, 1.049, 14.842], [5.433, 1.809, 7.034], [8.686, 4.574, 6.282], [5.36, 9.995, 14.785], [5.664, 9.035, 16.066], [7.686, 1.435, 14.952], [1.196, 0.878, 8.287], [4.203, 9.644, 19.618], [10.424, 8.464, 5.865], [7.671, 1.943, 19.977], [1.122, 3.54, 14.312], [0.631, 1.893, 19.978], [7.664, 5.79, 18.129], [9.39, 0.503, 21.808], [2.362, 3.116, 19.579], [4.202, 7.124, 19.947], [0.732, 5.868, 15.99], [4.029, 0.674, 18.171], [9.457, 3.319, 19.444], [9.367, 8.49, 19.496], [5.874, 8.484, 19.508], [5.89, 4.282, 23.196], [5.905, 1.761, 18.139], [4.141, 8.234, 23.56], [4.093, 1.853, 19.939], [4.142, 6.866, 22.09], [9.398, 1.889, 18.079], [2.386, 3.031, 21.61], [5.89, 5.75, 21.802], [9.393, 3.031, 21.613], [9.39, 4.28, 23.199], [2.388, 0.502, 21.805], [7.699, 0.718, 18.312], [4.137, 2.984, 23.561], [0.643, 8.23, 23.562], [7.714, 4.405, 19.686], [9.389, 5.75, 21.806], [9.36, -0.636, 17.936], [0.642, 2.984, 23.573], [0.639, 0.173, 23.623], [7.64, 0.177, 23.622], [2.776, 6.825, 14.432], [7.636, 5.428, 23.62], [5.897, 3.029, 21.613], [4.141, 0.175, 23.615], [3.963, 4.351, 19.405], [4.14, 1.616, 22.089], [5.897, 8.279, 21.607], [0.662, 0.571, 18.151], [0.639, 6.865, 22.087], [0.639, 5.427, 23.62], [7.641, 6.867, 22.088], [0.482, 6.02, 18.034], [2.409, 6.878, 18.093], [9.381, 4.676, 17.816], [9.358, 7.272, 17.826], [0.526, 7.105, 19.879], [9.39, 9.527, 23.193], [2.405, 8.472, 19.433], [2.297, 1.929, 17.989], [4.401, 8.018, 16.082], [2.392, 5.751, 21.806], [5.892, 9.53, 23.192], [9.392, 8.28, 21.606], [0.644, 9.613, 19.658], [5.929, 3.255, 19.474], [7.704, 7.1, 19.905], [0.639, 1.618, 22.096], [7.642, 1.62, 22.094], [2.389, 9.527, 23.192], [7.645, 2.985, 23.571], [7.53, 9.67, 19.622], [2.766, 5.975, 11.772], [2.389, 4.279, 23.197], [5.894, 0.501, 21.802], [5.484, 6.537, 14.218], [4.142, 5.427, 23.623], [7.643, 8.234, 23.563], [4.335, 5.903, 18.197], [2.389, 8.279, 21.605], [0.456, 0.428, 16.092], [5.986, 4.619, 17.976], [4.696, -0.104, 11.956], [0.286, 8.123, 14.76], [9.373, 9.439, 15.797], [8.281, 0.177, 13.996], [9.671, 4.448, 14.631], [0.867, 4.412, 19.255], [1.702, 1.565, 14.588], [7.659, 8.17, 10.547], [4.656, 6.287, 12.141], [5.979, 7.13, 18.013], [4.044, 5.418, 16.256], [1.189, 4.236, 11.938], [7.69, 5.742, 15.818], [6.807, 9.689, 11.946], [10.08, 7.8, 12.64], [2.405, -0.638, 17.917], [7.356, 3.852, 11.035], [9.564, 3.723, 12.308], [5.708, 9.743, 17.524]]}, "notes_on_the_results": {"known_limit": "Where our DFT code holds a lanthanide's 4f shell in the core, it uses pslibrary's PAW files with an added f projector. That projector was set by agreement with VASP, so a repeat in VASP isn't wholly independent. "}, "run_times": ["melt and quench of 2 cells with the learned potential PET-MAD, 64 runs (164 atoms): 1,965 to 4,419 s each on 4 vCPUs (AMD EPYC, Intel Xeon).", "r²SCAN relaxation in our DFT code, 128 runs (164 atoms): 109 to 863 s each on 16 vCPUs (AMD EPYC, Intel Xeon).", "HSE06 single point in our DFT code, 4 runs (164 atoms): 542 to 845 s each on 16 vCPUs (AMD EPYC, Intel Xeon)."]}